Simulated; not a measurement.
{"formula": "Sn3TeSe8", "space_group": "R-3m", "property": "point defect", "of": {"defect": "interstitial Te"}, "method": {"name": "r²SCAN+rVV10 supercell at one k-point, searched from several starting structures in PBEsol, corrected for its size, and set against HSE06's band edges", "program": "VASP 6.6.1, with our DFT code for the band edges and the permittivity, and pydefect 0.10.1 for the correction", "known_error": "This sort of defect wasn't checked systematically, but donors' levels deeper than 0.1 eV were 0.4 eV from measured ones on average, and anion vacancies' 0.6 eV; formation energies were 0.5 eV off for Schottky and Frenkel pairs, nearly all in halides, and a like calculation of neutral oxygen vacancies was 0.8 eV off; those tests had no host whose gap r²SCAN closes."}, "caution": "Some of these results are doubtful; see the notes after them.", "values": {"host_band_gap_eV": 0.3, "stable_charges": [2, 1, 0], "further_charges_may_be_stable": true, "transition_levels": [{"charges": "+2/+1", "above_valence_band_eV": 0.26, "below_conduction_band_eV": 0.05, "kind": "shallow donor"}, {"charges": "+1/0", "above_valence_band_eV": 0.29, "below_conduction_band_eV": 0.01, "kind": "shallow donor"}], "formation_energy_with_fermi_level_at_valence_band_top_eV": {"+4": 1.31, "+3": 1.23, "+2": 0.49, "+1": 0.74, "0": 1.04}, "formation_energy_with_fermi_level_in_mid_gap_eV": 0.79, "growth_for_these_energies": {"favours_the_defect": "most", "chemical_potentials_from_elements_at_0_K_eV": {"Te": -0.03}, "in_equilibrium_with": ["the phases into which the crystal would decompose, in its place", "solid TeSe₂ from the Materials Project", "solid Te₂Se from our own calculations"]}, "opposite_growth": {"chemical_potentials_from_elements_at_0_K_eV": {"Te": -0.04}, "in_equilibrium_with": ["the phases into which the crystal would decompose, in its place", "elemental Se", "solid TeSe₂ from the Materials Project"], "adds_to_formation_energy_eV": 0.02}}, "structure": {"cell": {"a": 7.705, "c": 18.905}, "sites": [["Sn", "9d", 0.5, 0, 0.5], ["Te", "3b", 0, 0, 0.5], ["Se", "6c", 0, 0, 0.2492], ["Se", "18h", 0.1618, 0.8382, 0.0815]], "relaxed_in": "r²SCAN+rVV10", "starting_structure": "a calculated one from the Alexandria database"}, "ground_state": {"method": "r²SCAN+rVV10", "program": "our DFT code", "energy_above_hull_meV_per_atom": 14, "magnetic_order": "none"}, "notes_on_the_results": {"notes": ["Charges from +4 to +2 were calculated, in a supercell of 48 atoms whose images lie 10.9 Å apart. There, at one mean-value k-point, away from Γ, VASP relaxed 22 defect structures with PBEsol, and then, with r²SCAN+rVV10, the best at each charge that the defect held. A relaxation stops, often at its first step in the second functional, once it is predicted to gain under 4 meV more in the first or 8 meV in the second, and that gain is counted. One that runs out of steps may have up to 50 meV left. The size correction (after Kumagai and Oba) uses a static permittivity of 7 to 35 by axis, from our DFT code's perturbation theory with r²SCAN. That functional gives this crystal next to no gap, so the permittivity is a rough one, from a coarse k-mesh that avoids the points of high symmetry.", "Aligned by the mean electrostatic potential, HSE06's valence-band top lies 0.13 eV below r²SCAN+rVV10's, and its conduction-band bottom 0.17 eV above r²SCAN+rVV10's, whose gap is 0.01 eV with the supercell's settings. Since its bands meet or nearly do, r²SCAN+rVV10's edges needn't be the same states as HSE06's, so whatever rests on them is rough. Spin–orbit coupling is left out, and may narrow that gap by up to a few tenths of an eV. Unless it is said below, a deep level stays put while those edges move, so its depth changes by that edge's shift.", "The level (+2/+1) is shallow: no supercell had that charge, and a hydrogen-like model with a calculated band mass of 0.37 free-electron masses binds it by roughly 0.048 eV. The level (+1/0) is shallow: no supercell had that charge, and a hydrogen-like model with a calculated band mass of 0.37 free-electron masses binds it by roughly 0.012 eV.", "At a charge of +2, it has 6 Se at 2.72 to 2.91 Å, and one Sn atom has moved 3.8 Å away from it.", "These energies put the crystal 14 meV per atom above its competing phases of other formulas, which is within the functional's error, so it is taken as level with them, which narrows the chemical potentials' range or fixes them. From its element at 0 K, whatever else that would form, it costs 0.02 eV less.", "No run was made at a charge of +1 and 0, so a deeper state there isn't ruled out. No run was made at a negative charge, since the search stops where PBEsol shows no level of the defect's own for more electrons, so such a state isn't ruled out. At charges of +4 and +2, six of the structures began with this Te exchanged with a nearby Sn. Low-lying results were relaxed at neighbouring charges too. The promising ones were relaxed with r²SCAN+rVV10 too, and were to count only where they lay over 0.05 eV below the best other structure. In VASP's runs with r²SCAN+rVV10, those led to a lower structure than the rest of the search did, by 0.56 eV at +2. At +2 this Te has taken the place of one Sn, and lies 0.19 Å from that site. So the defect is there really Te on Sn's site, with an interstitial Sn 4.01 Å away. At +2 that Sn has 6 Se at 2.74 to 2.79 Å. No barrier between the forms was calculated, so a higher one may persist, with other levels. With a shallow or a trapped carrier, the defect keeps the form that it has at the charge which binds that carrier. The distortions that might trap a carrier at +2 were sought only on the Te and the atoms nearest it, which needn't include the displaced Sn. Once this Te has the site of one Sn, and that atom lies about 4.2 Å away or more, the two are taken as separate defects, and aren't counted here. Those may together cost less.", "The size correction reaches 2.4 eV, so the energy at a charge of +4 and +3 is less sure. Only its likeliest places were calculated, so a lower one may have been missed. With so narrow a gap in r²SCAN the bands are far from parabolic, so the band mass is rough, and so is a shallow level's depth. Only the nearest neighbours are listed, so longer bonds may be left out.", "The remaining notes are on the crystal's structure and ground state.", "The crystal's relaxation began in space group C2/m with 12 atoms in the primitive cell, and ended within 0.03 Å of the higher symmetry of space group R-3m.", "The ground state's bands, in r²SCAN+rVV10, touch or overlap only slightly, and that functional can close a real gap."]}, "run_times": {"this_property": ["Our DFT code, r²SCAN single point, 2 runs (12 atoms): 13 s (3×3×3 k-mesh) and 33 s (5×5×5 k-mesh) on 4 vCPUs (Intel Xeon).", "Our DFT code, r²SCAN single point (12 atoms, 300 k-points): 24 s on 16 vCPUs (Intel Xeon).", "Our DFT code, r²SCAN single point with band energies, 3 runs (12 atoms, 5×5×5 k-mesh): from 11 s (bands at 30 k-points) to 26 s (bands at 240 k-points) on 16 vCPUs (Intel Xeon), summing to 50 s.", "Our DFT code, r²SCAN single point with band energies (12 atoms, 4×4×4 k-mesh, bands at 4 k-points): 20 s on 4 vCPUs (Intel Xeon).", "Our DFT code, HSE06 single point with band energies (12 atoms, 48 k-points, bands at 2 k-points): 3.5 min on 16 vCPUs (Intel Xeon).", "Our DFT code, r²SCAN DFPT permittivity and Born charges with their ground state (12 atoms, 3×3×3 k-mesh): 4.4 min on 16 vCPUs (Intel Xeon).", "Our DFT code, r²SCAN DFPT Γ-point phonons with their ground state (12 atoms, 3×3×3 k-mesh): 14 min on 16 vCPUs (Intel Xeon).", "pydefect, finite-size charge corrections, 28 runs: 2 to 4 s each on 4 vCPUs, summing to 75 s.", "Its runs, timed or not, include those on the perfect crystal, and any on an element, but not those behind its hull of competing phases."]}}